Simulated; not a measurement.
{"formula": "CdS", "space_group": "Fm-3m", "property": "self-trapping of a carrier as a small polaron", "of": {"carrier": "electron"}, "method": {"name": "r²SCAN supercell at one k-point, searched from several distortions in PBEsol, with the carrier's self-interaction avoided by taking its energy from an orbital of the distorted, neutral cell and its forces from a run with a twentieth of it", "program": "VASP 6.6.1, with our DFT code for the permittivities", "known_error": "In 34 cases in oxides and halides, of which only three were free holes, it agreed with measurement on whether a carrier traps itself."}, "notes": ["A starting distortion around a single atom was calculated for Cd, and for no other element.", "The remaining notes are on the crystal's structure and ground state.", "A real form can lie above another if it is made at high pressure or temperature. DFT can also misrank two forms, as r²SCAN puts rutile above anatase, and hcp Co above bcc."], "caution": "The crystal's structure or ground state is in some doubt; see the notes after the results.", "structure": {"cell": {"a": 5.453}, "sites": [["Cd", "4a", 0, 0, 0], ["S", "4b", 0.5, 0.5, 0.5]], "relaxed_in": "r²SCAN", "starting_structure": "a calculated one from the Materials Project"}, "values": {"trapping_energy_eV": 0.0}, "ground_state": {"method": "r²SCAN", "program": "our DFT code", "energy_above_hull_meV_per_atom": 80, "magnetic_order": "none"}, "notes_on_the_results": {"notes": ["The supercell has 54 atoms, and its images lie 11.6 Å apart. In that cell, at one mean-value k-point, away from Γ, VASP relaxed two starting distortions with PBEsol, in which none bound the electron, and then the likeliest of them with r²SCAN. In r²SCAN, at that k-point, the undistorted cell's lowest empty orbital is 81% on Cd and 19% on S, counting only what lies within spheres about the atoms, which would miss much of it if it is s-like.", "No self-trapped electron was found. From the likeliest starting structure it spread too far to count as localised in both functionals, even when the forces that it exerts on the atoms were artificially increased. So the trapping energy is given as 0. A large polaron, wider than the cell, isn't ruled out.", "The remaining notes are on the crystal's structure and ground state.", "The crystal lies 80 meV per atom above another structure of this formula, a measured one (COD 1011054) in space group P6_3mc.", "At its size, the gap in r²SCAN is typically 20 to 40% too narrow, by our tests, and can be under half the real one."]}, "run_times": {"this_property": ["Our DFT code, r²SCAN single point (2 atoms, 6×6×6 k-mesh): 4 s on 4 vCPUs (Intel Xeon Platinum 8259CL).", "Our DFT code, r²SCAN DFPT Γ-point phonons, permittivity and Born charges with their ground state (2 atoms, 7×7×7 k-mesh, further k-points of its own for the field's response): 11 s on 4 vCPUs (AMD EPYC)."]}}